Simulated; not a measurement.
{"formula": "GeO2", "space_group": "P3_121", "property": "a dopant's or impurity's charge states, levels and formation energy", "of": {"defect": "B on O's site"}, "series": ["Guests on O's site in GeO2 (P3_121)", "B on O's site in different crystals"], "results": {"r²SCAN": {"method": {"name": "r²SCAN supercell at one k-point, searched from several starting structures in PBEsol, with more supplied afterwards, corrected for its size, and set against HSE06's band edges, with the energies of the states that are stable or nearly so from a larger supercell of 162 atoms", "program": "VASP 6.6.1 for the supercells and the alignment of the band edges, and our DFT code for the host's permittivities, gap in HSE06 and competing phases, with our own scripts for the search, the relaxations and the size correction", "known_error": "As it's run here, against 16 measured levels of s and p elements on a site (12 in Si or Ge), this method was 0.09 eV off on average, or 7% of the gap (34% at worst), where guessing mid-gap is 31% off. That passed our mark. It gave no value for 2 more. The tests of the method as it's run here weren't blind: the calculation, and our rules for which values count, were refined after results on those cases had been seen, though nothing was fitted to them. Formation energies were checked only for 8 interstitial 3d metals in Si, and were 0.43 eV (16%) from measured ones on average, and mostly too low.", "formation_energies": "They are VASP's, all raised by 0.31 eV, which is our DFT code's difference from it on single points at a charge of +1, each with its own elements. That is because VASP's PAW files here are lighter. At a charge of +3 the shifted energy still lies about 0.24 eV above our DFT code's. The codes' difference can change with the guest's valence and bonds, so at another charge most of that shift may not apply."}, "values": {"host_band_gap_in_HSE06_eV": 5.49, "stable_charges": [5, 3, 1, -1], "further_charges_may_be_stable": true, "transition_levels": [{"charges": "+5/+3", "below_conduction_band_eV": 4.18}, {"charges": "+3/+1", "above_valence_band_eV": 2.56, "below_conduction_band_eV": 2.93}, {"charges": "+1/-1", "above_valence_band_eV": 4.42, "below_conduction_band_eV": 1.07}], "formation_energy_with_fermi_level_at_valence_band_top_eV": {"+5": -7.67, "+4": -5.68, "+3": -5.05, "+2": -1.9, "+1": 0.07, "-1": 8.9}, "formation_energy_with_fermi_level_in_mid_gap_eV": 2.81, "growth_for_these_energies": {"favours_the_defect": "most", "chemical_potentials_from_elements_at_0_K_eV": {"B": -2.39, "O": -2.64}, "in_equilibrium_with": ["elemental Ge", "solid B₂O₃ from the Materials Project"]}}, "bader_charges": {"method": "Bader's partition of r²SCAN's density in our DFT code, on VASP's structures and spins, in units of e. They are usually much smaller than formal charges.", "by_the_cell's_charge": {"+5": {"guest": 2.45, "atom_that_it_replaces": -1.27, "nearest_neighbours": [{"element": "O", "count": 3, "mean_charge": -1.43, "in_the_perfect_crystal": -1.27}]}, "+3": {"guest": 2.42, "atom_that_it_replaces": -1.27, "nearest_neighbours": [{"element": "O", "count": 3, "mean_charge": -1.44, "in_the_perfect_crystal": -1.27}]}, "+1": {"guest": 2.41, "atom_that_it_replaces": -1.27, "nearest_neighbours": [{"element": "O", "count": 3, "mean_charge": -1.46, "in_the_perfect_crystal": -1.27}]}, "−1": {"guest": 0.87, "atom_that_it_replaces": -1.27, "nearest_neighbours": [{"element": "O", "count": 1, "mean_charge": -1.5, "in_the_perfect_crystal": -1.27}]}}}, "second_code": {"method": "Our DFT code repeated the stable states in r²SCAN as single points on VASP's structures and spins, with its own PAW files and its own energies of the elements. It then searched each for a lower electronic state, with the spin free and the atoms held. The structures, the band edges, any change in a larger supercell and any hydrogen-like estimate are taken from the first calculation, so those aren't checked.", "levels_above_valence_band": {"(+5/+3)": {"dft_eV": 1.21, "difference_as_percent_of_the_gap": -1.9}, "(+3/+1)": {"VASP_eV": 2.56, "dft_eV": 2.68, "difference_as_percent_of_the_gap": 2.2}, "(+1/−1)": {"VASP_eV": 4.42, "dft_eV": 4.36, "difference_as_percent_of_the_gap": -1.1}}, "formation_energy_from_the_elements_in_mid_gap": {"dft_eV": 3.06, "difference_as_percent": 11.3}, "search_by_charge": {"+5": "It found no state more than 0.05 eV lower.", "+3": "It found no state more than 0.05 eV lower.", "+1": "It found no state more than 0.05 eV lower.", "−1": "It found no state more than 0.05 eV lower."}}}, "HSE06": {"method": {"name": "HSE06 supercell at one k-point, with the atoms relaxed from where r²SCAN left them after a search in PBEsol, and also from where the other hybrid did, and from the structures that were supplied afterwards, and corrected for its size, with r²SCAN's changes of energy in a larger supercell of 162 atoms", "program": "Our DFT code, after the semilocal runs in VASP 6.6.1, with our own scripts for the search, the relaxations and the size correction", "known_error": "As it's run here, against 18 measured levels of s and p elements on a site (13 in Si or Ge), this method was 0.08 eV off on average, or 9% of the gap (36% at worst), and mostly too high, where guessing mid-gap is 32% off. That passed our mark. The tests of the method as it's run here weren't blind: the calculation, and our rules for which values count, were refined after results on those cases had been seen, though nothing was fitted to them."}, "values": {"host_band_gap_eV": 5.59, "stable_charges": [5, 3, 1, -1], "further_charges_may_be_stable": true, "transition_levels": [{"charges": "+5/+3", "below_conduction_band_eV": 4.28}, {"charges": "+3/+1", "above_valence_band_eV": 2.78, "below_conduction_band_eV": 2.8}, {"charges": "+1/-1", "above_valence_band_eV": 4.39, "below_conduction_band_eV": 1.19}]}}, "DD-RSH-CAM": {"method": {"name": "DD-RSH-CAM supercell at one k-point, with the atoms relaxed from where r²SCAN left them after a search in PBEsol, and from the structures that were supplied afterwards, and corrected for its size, with r²SCAN's changes of energy in a larger supercell of 162 atoms", "program": "Our DFT code, after the semilocal runs in VASP 6.6.1, with our own scripts for the search, the relaxations and the size correction", "known_error": "As it's run here, against 16 measured levels of s and p elements on a site (13 in Si or Ge), this method was 0.10 eV off on average, or 10% of the gap (42% at worst), and mostly too high, where guessing mid-gap is 31% off. That passed our mark. It gave no value for 2 more. The tests of the method as it's run here weren't blind: the calculation, and our rules for which values count, were refined after results on those cases had been seen, though nothing was fitted to them."}, "values": {"host_band_gap_eV": 8.38, "stable_charges": [5, 3, 1, -1], "further_charges_may_be_stable": true, "transition_levels": [{"charges": "+5/+3", "above_valence_band_eV": 3.12, "below_conduction_band_eV": 5.26}, {"charges": "+3/+1", "above_valence_band_eV": 4.64, "below_conduction_band_eV": 3.74}, {"charges": "+1/-1", "above_valence_band_eV": 6.02, "below_conduction_band_eV": 2.36}]}}}, "formation_energy_from_the_elements_in_mid_gap": {"about": "The guest comes from its element at 0 K, and any atom that it replaces returns to its own, so no compound limits their chemical potentials. The Fermi level is in the middle of HSE06's gap, and each method has its own lowest charge there. The elements have r²SCAN's structures and magnetic orders in each method, but for weak moments and moves worth under 0.05 eV, and any change that r²SCAN found in a larger supercell is added in each. Unless it's noted otherwise, the r²SCAN and rev-vdW-DF2 values are VASP's, shifted by our DFT code's difference from it on single points in r²SCAN. The HSE06 value comes from the same code and supercells as its levels, with no dispersion forces. The rev-vdW-DF2 value comes from single points in VASP on r²SCAN's structures and spins, at each charge within 0.5 eV of the lowest in r²SCAN. HSE06's and rev-vdW-DF2's formation energies haven't been checked against measurements. The shift of VASP's values is 0.31 eV upwards.", "r²SCAN": {"program": "VASP, shifted towards our DFT code", "charge": 1, "energy_eV": 3.06}, "HSE06": {"program": "our DFT code", "charge": 1, "energy_eV": 3.2, "by_charge_with_fermi_level_at_valence_band_top_eV": {"+5": -7.76, "+3": -5.15, "+1": 0.41, "−1": 9.19}}, "rev-vdW-DF2": {"program": "VASP, shifted towards our DFT code", "charge": 1, "energy_eV": 1.92}, "agreement": {"on_the_sign": "they agree", "spread_eV": 1.28, "spread_as_percent_of_the_mean_size": 47}}, "explaining_quantities": {"about": "These are for the first supercell, and the charges that came out stable, except those whose energy is only an estimate. Each functional relaxes from the last one's structure, and stops once it's predicted to gain under 8 meV more (16 in r²SCAN, after its first step), so distances may be a few hundredths of an Å off its own minimum, or still the last one's. One k-point can split bonds that should be equal, by as much as 6% for a soft centre in a narrow gap, and so a splitting of that size doesn't show a real distortion. A guest's move off its site may be false too. Orbitals are Kohn–Sham ones at the supercell's one k-point, which misses the band edges, and count from that functional's own valence-band top with no correction for the cell's charge, so they aren't transition levels. The nearest atoms needn't all be bonded.", "host_band_edges_on_r²SCAN's_structure_with_the_mean_potentials_aligned": {"r²SCAN": {"valence_band_top_eV": 0.0, "conduction_band_bottom_eV": 4.24}, "HSE06": {"valence_band_top_eV": -0.88, "conduction_band_bottom_eV": 4.61}}, "host_static_permittivity_in_r²SCAN_principal_values": [5.9, 5.9, 6.0], "r²SCAN": {"moments_and_shares": "within VASP's atomic spheres", "nearest_atoms_of_the_replaced_atom_Å": {"Ge": [1.76, 1.77]}, "by_charge": {"+5": {"nearest_atoms_Å": {"O": [1.34, 1.52]}, "guest_off_its_site_Å": 2.81, "largest_move_of_a_host_atom_Å": 1.34, "the_cell's_moment_μB": 0, "highest_filled_orbital": {"eV": 0.58, "percent_on_the_guest": 0}, "lowest_empty_orbital": {"eV": 4.0, "percent_on_the_guest": 1}}, "+3": {"nearest_atoms_Å": {"O": [1.41, 1.49]}, "guest_off_its_site_Å": 2.87, "largest_move_of_a_host_atom_Å": 1.28, "the_cell's_moment_μB": 0, "highest_filled_orbital": {"eV": 0.17, "percent_on_the_guest": 0}, "lowest_empty_orbital": {"eV": 3.98, "percent_on_the_guest": 1}}, "+1": {"nearest_atoms_Å": {"O": [1.34, 1.38, 1.48]}, "guest_off_its_site_Å": 2.54, "the_cell's_moment_μB": 0, "highest_filled_orbital": {"eV": 1.73, "percent_on_the_guest": 0}, "lowest_empty_orbital": {"eV": 4.6, "percent_on_the_guest": 1}}, "-1": {"nearest_atoms_Å": {"Ge": [1.99]}, "guest_off_its_site_Å": 0.24, "largest_move_of_a_host_atom_Å": 1.54, "the_cell's_moment_μB": 0, "highest_filled_orbital": {"eV": 1.92, "percent_on_the_guest": 10}, "lowest_empty_orbital": {"eV": 4.68, "percent_on_the_guest": 2}}}}, "HSE06": {"moments_and_shares": "Hirshfeld's and Voronoi's, in our DFT code", "nearest_atoms_of_the_replaced_atom_Å": {"Ge": [1.74, 1.74]}, "by_charge": {"+5": {"nearest_atoms_Å": {"O": [1.34, 1.52]}, "guest_off_its_site_Å": 2.81, "largest_move_of_a_host_atom_Å": 1.37, "the_cell's_moment_μB": 0, "highest_filled_orbital": {"eV": 0.61, "percent_on_the_guest": 0}, "lowest_empty_orbital": {"eV": 5.5, "percent_on_the_guest": 1}}, "+3": {"nearest_atoms_Å": {"O": [1.41, 1.46]}, "guest_off_its_site_Å": 2.89, "the_cell's_moment_μB": 0, "highest_filled_orbital": {"eV": 0.32, "percent_on_the_guest": 0}, "lowest_empty_orbital": {"eV": 5.51, "percent_on_the_guest": 2}}, "+1": {"nearest_atoms_Å": {"O": [1.37, 1.48]}, "guest_off_its_site_Å": 2.52, "largest_move_of_a_host_atom_Å": 1.27, "the_cell's_moment_μB": 0, "highest_filled_orbital": {"eV": 2.15, "percent_on_the_guest": 1}, "lowest_empty_orbital": {"eV": 6.11, "percent_on_the_guest": 1}}, "-1": {"nearest_atoms_Å": {"O": [1.29], "Ge": [1.98]}, "guest_off_its_site_Å": 0.27, "largest_move_of_a_host_atom_Å": 1.58, "the_cell's_moment_μB": 0, "highest_filled_orbital": {"eV": 2.37, "percent_on_the_guest": 20}, "lowest_empty_orbital": {"eV": 6.24, "percent_on_the_guest": 4}}}}, "DD-RSH-CAM": {"moments_and_shares": "Hirshfeld's and Voronoi's, in our DFT code", "nearest_atoms_of_the_replaced_atom_Å": {"Ge": [1.71, 1.72]}, "by_charge": {"+5": {"nearest_atoms_Å": {"O": [1.48]}, "guest_off_its_site_Å": 2.96, "largest_move_of_a_host_atom_Å": 1.45, "the_cell's_moment_μB": 0, "highest_filled_orbital": {"eV": 0.74, "percent_on_the_guest": 0}, "lowest_empty_orbital": {"eV": 8.28, "percent_on_the_guest": 1}}, "+3": {"nearest_atoms_Å": {"O": [1.4, 1.44]}, "guest_off_its_site_Å": 2.9, "largest_move_of_a_host_atom_Å": 1.37, "the_cell's_moment_μB": 0, "highest_filled_orbital": {"eV": 0.78, "percent_on_the_guest": 0}, "lowest_empty_orbital": {"eV": 8.25, "percent_on_the_guest": 2}}, "+1": {"nearest_atoms_Å": {"O": [1.36, 1.47]}, "guest_off_its_site_Å": 2.52, "largest_move_of_a_host_atom_Å": 1.29, "the_cell's_moment_μB": 0, "highest_filled_orbital": {"eV": 2.92, "percent_on_the_guest": 1}, "lowest_empty_orbital": {"eV": 8.93, "percent_on_the_guest": 1}}, "-1": {"nearest_atoms_Å": {"O": [1.28], "Ge": [1.99]}, "guest_off_its_site_Å": 0.33, "largest_move_of_a_host_atom_Å": 1.63, "the_cell's_moment_μB": 0, "highest_filled_orbital": {"eV": 3.1, "percent_on_the_guest": 23}, "lowest_empty_orbital": {"eV": 9.03, "percent_on_the_guest": 12}}}}}, "structure": {"host": {"relaxed_in": "r²SCAN", "relaxed_by": "our DFT code", "cell": {"a": 4.988, "c": 5.674}, "sites": [["Ge", "3a", 0.4511, 0, "1/3"], ["O", "6c", 0.093, 0.6968, 0.4232]], "starting_structure": "a measured one from the Crystallography Open Database"}, "defect_in_r²SCAN": {"supercell_vectors_Å": [[-4.988, -8.639, 0.0], [-9.975, 0.0, 0.0], [0.0, 0.0, -11.349]], "the_16_nearest_atoms_from_the_guest_by_charge_Å": {"+5": [["O", 0.75, 0.91, 0.63], ["O", -1.32, -0.25, -0.09], ["O", 0.81, -0.87, -0.94], ["O", 1.48, -1.69, 1.41], ["Ge", -0.03, -1.14, -2.53], ["Ge", 2.43, -1.53, -0.09], ["Ge", 0.58, 2.34, 1.67], ["Ge", -3.0, -0.56, 0.36], ["O", 1.09, 1.85, -2.33], ["O", -0.91, 0.21, -3.16], ["O", -1.08, 2.96, 1.54], ["O", 3.62, -0.24, -0.18], ["O", -1.08, -2.52, -2.4], ["O", 0.84, 3.63, -0.06], ["O", -1.48, -3.47, 0.68], ["O", 0.92, 1.73, 3.3]], "+3": [["O", 0.42, -1.18, 0.43], ["O", 0.54, 1.29, 0.23], ["O", -1.2, 0.3, -0.83], ["Ge", -1.06, 2.11, -0.38], ["O", -1.64, -0.51, 1.91], ["Ge", -0.89, -2.04, 1.44], ["Ge", 1.74, 2.06, 1.56], ["Ge", -2.33, -0.28, -2.33], ["O", 1.58, 0.99, -2.74], ["O", -1.72, 2.6, 1.12], ["O", 1.49, 0.96, 2.87], ["O", -1.59, -2.98, 0.14], ["Ge", 2.73, -0.31, -2.38], ["O", -1.07, 2.94, -1.88], ["O", 3.71, 0.14, -0.98], ["O", -1.23, -0.59, -3.64]], "+1": [["O", -0.63, -1.15, 0.26], ["O", 1.28, 0.13, -0.51], ["O", -0.7, 1.28, 0.25], ["Ge", 0.17, 2.21, 1.65], ["Ge", 2.41, 1.53, -0.35], ["Ge", -2.42, 1.51, -0.49], ["O", 2.01, -0.77, 1.94], ["Ge", 0.47, -1.02, -2.75], ["O", -0.05, 0.74, -2.95], ["O", 0.04, 0.99, 2.89], ["O", -2.95, -0.08, -0.97], ["O", 1.75, 2.51, 0.98], ["Ge", -1.99, -2.21, 1.27], ["O", -2.77, -0.73, 1.88], ["Ge", 1.11, -0.34, 3.4], ["Ge", -0.15, -3.64, 0.49]], "-1": [["O", -0.65, -0.12, -1.12], ["Ge", 1.22, 1.56, -0.2], ["Ge", 0.13, -1.2, 1.63], ["O", 2.47, -1.49, -0.73], ["O", 0.21, 2.96, -0.67], ["O", 2.21, 1.71, 1.28], ["O", 2.29, 1.25, -1.63], ["O", -0.56, -2.81, 1.22], ["Ge", -2.1, -0.74, -2.21], ["O", 1.8, -1.48, 2.19], ["O", -0.61, -0.53, 3.12], ["O", -2.66, 1.69, 0.95], ["O", -2.6, -1.9, -0.9], ["Ge", 2.59, -0.41, -2.15], ["Ge", -1.47, -3.09, -0.27], ["O", -3.01, 0.78, -1.84]]}}}, "notes": {"on all the methods": ["Charges from +5 to −3 were calculated, in a supercell of 72 atoms whose images lie 10.0 Å apart. There, at one mean-value k-point, away from Γ, VASP relaxed 137 defect structures with PBEsol, and then, with r²SCAN, the best at each charge that the defect held. A relaxation stops, often at its first step in the second functional, once it is predicted to gain under 4 meV more in the first or 8 meV in the second (16 after its first step), and that gain is counted. One that runs out of steps may have up to 50 meV left. The size correction (after Kumagai and Oba) uses a static permittivity of 5.9 to 6.0 by axis. Of the structures in PBEsol, 48 began from random distortions, at charges of +3, +2, +1 and −1, and four of these came to no usable end. Where PBEsol left other forms near the best there, the lowest few were relaxed in r²SCAN too. Last, ten in PBEsol began from the best structure of a nearby charge. That stage, with its finds carried to nearby charges, lowered the first supercell's own state by 0.57 eV at +3, 0.11 eV at +2 and 0.89 eV at +1. After all that, two more structures were supplied, since earlier runs suggested a lower state or a further stable charge. At +5 there was one that this study's own search had found and set aside, since atoms that it pushes outwards end in the far half of the first supercell. At +4 there was one that we had relaxed in PBEsol from a form that this study's own search had set aside. Each was relaxed in r²SCAN in the first supercell and, if it was sound there, in the larger one, which decides. At +5 and +4 it gave the only state that the defect holds by itself in r²SCAN. A form that had been set aside was also relaxed in PBEsol at any nearby charges that the defect held, and was supplied there only if it then seemed likely to win. At +5 one Ge that has left its site ends 5.3 Å from the defect's centre in the first supercell. Such a form may be two defects that would part further in a crystal, and the size correction takes its charge as one point, so its energy is less sure than usual.", "At a charge of +1, +3 and +5 it has moved so far that it is really an interstitial beside a vacancy.", "At a charge of +5 the larger supercell changed the energy by far more than is usual, so the two cells may have relaxed to different structures, and the energies and levels there are less sure.", "Only the nearest neighbours are listed, so longer bonds may be left out.", "Every value leaves out spin–orbit coupling, which in r²SCAN hardly changes the host's gap.", "The host was relaxed with its symmetry kept. On a coarser k-mesh that both codes took, VASP's gap with the supercell's PAW files differs from our DFT code's in HSE06 by −0.032 eV (−0.6%), and in DD-RSH-CAM by −0.039 eV (−0.5%).", "DD-RSH-CAM's share of exact exchange comes from the electronic permittivity in r²SCAN, and wasn't made self-consistent. Fitted to the screening in the random-phase approximation on r²SCAN's bands, its inverse range is 1.37 Å⁻¹.", "The search can still miss a lower structure. In 91 settled defects of a random sample, twelve further random starting structures at each charge that they held lowered the least energy at some Fermi level by over 0.1 eV in 11, in r²SCAN's first supercell. The median of those falls was 0.4 eV (17% of the gap), and the largest 1.9 eV. Counting unstable charges too, 27 of 424 states fell by over 0.1 eV. This record's values include no such further random structures.", "At a charge of +2, the stage with random starts replaced the search's earlier state, for a gain of under 0.5 eV. That earlier state didn't go on to any larger supercell or hybrid, where it could be the lower. ", "To scale any error here, 0.1 eV is 1.8% of this crystal's gap in HSE06. The tests and other runs of ours that the methods' notes cite mostly used earlier builds of the programs."], "on r²SCAN": ["Aligned by the mean electrostatic potential, HSE06's valence-band top lies 0.88 eV below r²SCAN's, and its conduction-band bottom 0.37 eV above r²SCAN's, whose gap is 4.24 eV with the supercell's settings. Unless it is said below, a deep level stays put while those edges move, so its depth changes by that edge's shift.", "With r²SCAN, VASP also relaxed the states that are stable or nearly so in a larger supercell, of 162 atoms whose images lie 14.3 Å apart, and corrected them likewise. That changed their energies by +1.51 eV at +5, +0.90 eV at +4, −0.13 eV at +3, +0.15 eV at +2, +0.04 eV at +1, −0.09 eV at 0 and +0.01 eV at −1. The results include those changes, while the structures are the first cell's. Any other charge takes the change of the nearest one that was repeated. Counting from the valence-band top, the first cell alone gave (+5/+3) at 2.13 eV; (+3/+1) at 2.47 eV; (+1/−1) at 4.44 eV. A still larger cell might move (+5/+3) by up to as much again, either way.", "The level (+5/+3) takes more than one electron at once (negative U), and there the charge +4 lies 0.68 eV higher. The level (+3/+1) takes more than one electron at once (negative U), and there the charge +2 lies 0.60 eV higher. The level (+1/−1) takes more than one electron at once (negative U), and there the charge 0 lies 1.06 eV higher.", "At a charge of −1, it has 1 O at 1.30 Å, where O had 2 Ge at 1.75 Å (of which 2 Ge are now 1.99 to 2.03 Å away), and one O atom has moved 1.5 Å towards the defect's site. At a charge of +1, it has 3 O at 1.34 to 1.48 Å, where O had 2 Ge at 1.75 Å (of which 2 Ge are now 2.97 to 3.68 Å away), and lies 2.5 Å off the site, and one Ge atom has moved 1.3 Å away from the defect's site.", "At a charge of +3 at least one starting structure didn't settle, or moved atoms too far out for this cell, and is left out. At a charge of +5 even the tetrahedra far from the defect turn, though they keep their bonds, so the energy there depends more than usual on the cell's size. At a charge of +5 the correction for the cell's size is 4.3 eV. It takes the charge as a point, and hasn't been tested here at so high a charge, so what rests on that state is less sure than usual. The study stops at a charge of +5, though the defect may have more electrons to lose. So a level may be missing, and the formation energy too high where the Fermi level is low.", "With the Fermi level at the valence-band top, the formation energy is 5.54 eV at a charge of 0, 15.86 eV at −2 and 22.68 eV at −3. By these runs those charges are never stable, and in a larger cell the defect may not keep −2 and −3.", "O₂ is taken as no richer than at 1000 K and 1 bar, and all else is at 0 K. With the Fermi level less than 1.68 eV above the valence-band top its energy is below zero, so it would form until it had pushed the Fermi level back.", "The size correction reaches 4.3 eV in the first supercell, so the energy at a charge of +5, +4 and +3 is less sure. HSE06 often makes so wide a gap too narrow, by a few tenths of an eV or, in the widest, by over 2 eV, so levels may lie further from one edge or both than is given, and one just inside the true gap may be missed. The edges' error also passes into the formation energies of charged states, and of those with a shallow or localised carrier.", "The chemical potentials rest on energies at 0 K in r²SCAN, by our DFT code, of the elements, the host and any competing phases, each relaxed within its symmetry and searched for lower magnetic states in small cells. Those phases were picked from lists of known and predicted crystals by earlier calculations and learned potentials' estimates, so one may have been missed. Unmeasured cells that seem to be only the host with a little of the guest weren't counted.", "Between the charges +5 and +3 this B's Bader charge changes by only 0.03 e, so the carriers that make that difference probably lie mostly on the host's atoms.", "Between the charges +3 and +1 this B's Bader charge changes by only 0.01 e, so the carriers that make that difference probably lie mostly on the host's atoms."], "on HSE06": ["Our DFT code then relaxed the perfect cell and ten of the defect's structures in HSE06, on the same lattice. The perfect cell's atoms moved by up to 0.06 Å, which gained 0.80 eV, and the defect's structures were given the same moves beforehand. The valence-band top and the gap of 5.58 eV are HSE06's by our DFT code for the crystal's own cell, whose atoms were relaxed likewise, but on a k-mesh and with its symmetry kept. That widened the gap by 0.10 eV.", "At each structure's end our DFT code searched for a lower electronic state, with the net spin free. The atoms were held in that search, so it can miss a state that is lower only once they have moved. For the states that count it found none more than 0.03 eV lower.", "At a charge of −3 the defect was also relaxed from the structure and spin that it has in DD-RSH-CAM, which gave the state that counts, whose gain on relaxing is from there. Last, this hybrid relaxed the defect straight from each supplied structure. At +5 and +4 that gave the state that counts, whose gain on relaxing is from there.", "With r²SCAN, VASP also relaxed the states that are stable or nearly so in a larger supercell, of 162 atoms whose images lie 14.3 Å apart, and corrected them likewise. That changed their energies by +1.51 eV at +5, +0.90 eV at +4, −0.13 eV at +3, +0.15 eV at +2, +0.04 eV at +1, −0.09 eV at 0 and +0.01 eV at −1. HSE06 wasn't run in that cell, and its energies at those charges are given the same changes. A still larger cell might move a level by up to as much again, either way. Any other charge takes the change of the nearest one that was repeated.", "As the Fermi level rises through the gap, the defect's charge goes from +5 to +3, then +1, then −1. (+5/+3) lies 1.30 eV above the valence-band top and 4.28 eV below the conduction-band bottom. It takes more than one electron at once (negative U), and there the charge +4 lies 0.80 eV higher. (+3/+1) lies 2.78 eV above the valence-band top and 2.80 eV below the conduction-band bottom. It takes more than one electron at once (negative U), and there the charge +2 lies 0.75 eV higher. (+1/−1) lies 4.39 eV above the valence-band top and 1.19 eV below the conduction-band bottom. It takes more than one electron at once (negative U), and there the charge 0 lies 0.96 eV higher.", "At a charge of −1, it has 1 O at 1.29 Å, where O had 2 Ge at 1.72 Å (of which 2 Ge are now 1.98 to 2.03 Å away), and lies 0.3 Å off the site, and one O atom has moved 1.6 Å towards the defect's site.", "The defect's own relaxation in HSE06 gained 1.27 eV at +5, 2.17 eV at +4, 0.25 eV at +3, 0.31 eV at +2, 0.33 eV at +1, 0.26 eV at 0, 0.31 eV at −1, 0.06 eV at −2 and 0.11 eV at −3.", "At a charge of +3 at least one starting structure didn't settle, or moved atoms too far out for this cell, and is left out. At a charge of +5 even the tetrahedra far from the defect turn, though they keep their bonds, so the energy there depends more than usual on the cell's size. At a charge of +5 the correction for the cell's size is 4.2 eV. It takes the charge as a point, and hasn't been tested here at so high a charge, so what rests on that state is less sure than usual. The study stops at a charge of +5, though the defect may have more electrons to lose. So a level may be missing where the Fermi level is low.", "HSE06 often makes so wide a gap too narrow, by a few tenths of an eV or, in the widest, by over 2 eV, so levels may lie further from one edge or both than is given, and one just inside the true gap may be missed."], "on DD-RSH-CAM": ["Our DFT code then relaxed the perfect cell and nine of the defect's structures in DD-RSH-CAM, on the same lattice. The perfect cell's atoms moved by up to 0.12 Å, which gained 3.32 eV, and the defect's structures were given the same moves beforehand. The valence-band top and the gap of 8.38 eV are DD-RSH-CAM's by our DFT code for the crystal's own cell, whose atoms were relaxed likewise, but on a k-mesh and with its symmetry kept. That widened the gap by 0.43 eV. DD-RSH-CAM's share of exact exchange falls from 100% at short range to 34% at long range, which is the inverse of the crystal's electronic permittivity, and is half way between at 0.3 Å.", "At each structure's end our DFT code searched for a lower electronic state, with the net spin free. The atoms were held in that search, so it can miss a state that is lower only once they have moved. For the states that count it found none more than 0.03 eV lower.", "Last, this hybrid relaxed the defect straight from each supplied structure. At +5 and +4 that gave the state that counts, whose gain on relaxing is from there.", "With r²SCAN, VASP also relaxed the states that are stable or nearly so in a larger supercell, of 162 atoms whose images lie 14.3 Å apart, and corrected them likewise. That changed their energies by +1.51 eV at +5, +0.90 eV at +4, −0.13 eV at +3, +0.15 eV at +2, +0.04 eV at +1, −0.09 eV at 0 and +0.01 eV at −1. DD-RSH-CAM wasn't run in that cell, and its energies at those charges are given the same changes. A still larger cell might move a level by up to as much again, either way. Any other charge takes the change of the nearest one that was repeated.", "As the Fermi level rises through the gap, the defect's charge goes from +5 to +3, then +1, then −1. (+5/+3) lies 3.12 eV above the valence-band top and 5.26 eV below the conduction-band bottom. It takes more than one electron at once (negative U), and there the charge +4 lies 0.70 eV higher. (+3/+1) lies 4.64 eV above the valence-band top and 3.74 eV below the conduction-band bottom. It takes more than one electron at once (negative U), and there the charge +2 lies 0.84 eV higher. (+1/−1) lies 6.02 eV above the valence-band top and 2.36 eV below the conduction-band bottom. It takes more than one electron at once (negative U), and there the charge 0 lies 0.83 eV higher.", "That puts (+5/+3) 4.18 eV, (+3/+1) 2.93 eV and (+1/−1) 1.07 eV below HSE06's conduction-band bottom.", "At a charge of −1, it has 1 O at 1.28 Å, where O had 2 Ge at 1.70 Å (of which 2 Ge are now 1.99 to 2.03 Å away), and lies 0.3 Å off the site, and one O atom has moved 1.6 Å towards the defect's site. At a charge of +1, it has 3 O at 1.30 to 1.47 Å, where O had 2 Ge at 1.70 Å (of which 2 Ge are now 3.06 to 3.67 Å away), and lies 2.5 Å off the site, and one Ge atom has moved 1.3 Å away from the defect's site. At a charge of +3, it has 3 O at 1.30 to 1.44 Å, where O had 2 Ge at 1.70 Å (of which 2 Ge are now 3.79 to 3.97 Å away), and lies 2.9 Å off the site, and one Ge atom has moved 1.4 Å off its site.", "At a charge of −3 it can rearrange, but the best such structure that was found misses being stable by 0.37 eV where it comes nearest: it has 3 Ge at 1.89 Å, where O had 2 Ge at 1.70 Å, and lies 0.4 Å off the site, and one Ge atom has moved 1.3 Å towards the defect's site.", "The defect's own relaxation in DD-RSH-CAM gained 3.71 eV at +5, 4.79 eV at +4, 0.82 eV at +3, 1.12 eV at +2, 1.20 eV at +1, 0.93 eV at 0, 1.13 eV at −1, 0.22 eV at −2 and 0.74 eV at −3.", "At a charge of +3 at least one starting structure didn't settle, or moved atoms too far out for this cell, and is left out. At a charge of +5 even the tetrahedra far from the defect turn, though they keep their bonds, so the energy there depends more than usual on the cell's size. At a charge of +5 the correction for the cell's size is 4.0 eV. It takes the charge as a point, and hasn't been tested here at so high a charge, so what rests on that state is less sure than usual. The study stops at a charge of +5, though the defect may have more electrons to lose. So a level may be missing where the Fermi level is low.", "In our tests on oxides of Zn, Cd or main-group metals, DD-RSH-CAM's gap was usually wider than the measured one, in nine of them by 0.7 eV on average. So this gap may be too wide, and levels may lie nearer one edge or both than is given."]}, "run_times": ["HSE06 single point, with a search for lower states, in our DFT code (72 atoms): 219 s on 8 vCPUs (AMD EPYC).", "HSE06 relaxation, with a search for lower states, in our DFT code, 12 runs (72 atoms): 372 to 2,230 s each on 8 vCPUs (AMD EPYC, Intel Xeon).", "HSE06 band edges of the host in our DFT code (9 atoms): 13 s on 16 vCPUs (AMD EPYC).", "HSE06 relaxation of the host's own cell in our DFT code (9 atoms): 27 s on 8 vCPUs (AMD EPYC).", "HSE06 band edges of the host in our DFT code (9 atoms): 71 s on 8 vCPUs (Intel Xeon).", "DD-RSH-CAM single point, with a search for lower states, in our DFT code (72 atoms): 637 s on 8 vCPUs (Intel Xeon).", "DD-RSH-CAM relaxation, with a search for lower states, in our DFT code, 11 runs (72 atoms): 417 to 2,814 s each on 8 vCPUs (AMD EPYC, Intel Xeon).", "DD-RSH-CAM band edges of the host in our DFT code (9 atoms): 24 s on 16 vCPUs (AMD EPYC).", "DD-RSH-CAM relaxation of the host's own cell in our DFT code (9 atoms): 123 s on 8 vCPUs (Intel Xeon).", "DD-RSH-CAM band edges of the host in our DFT code (9 atoms): 52 s on 8 vCPUs (Intel Xeon).", "HSE06 single point of a reference in our DFT code, 2 runs (2 to 12 atoms): 10 to 20 s each on 8 vCPUs (AMD EPYC).", "r²SCAN single point, with a search for lower states, in our DFT code, 5 runs (72 atoms): 30 to 85 s each on 8 vCPUs (AMD EPYC, Intel Xeon).", "r²SCAN single point of a reference in our DFT code, 2 runs (2 to 12 atoms): 4 to 9 s each on 8 vCPUs (AMD EPYC)."]}